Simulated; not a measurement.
{"formula": "MgAl2O4", "space_group": "Cmcm", "property": "electronic permittivity and Born charges", "method": {"name": "HSE06 perturbation theory, with the ions held, on the structure from r²SCAN", "program": "dft", "known_error": "In our tests of HSE06 on 19 crystals without moments, the electronic permittivity was typically 2% from the measured one, and at worst 35% too low."}, "notes": ["The indices and the reflectance, at normal incidence, hold well below the gap and above the vibrations, and the polarisability is by Clausius and Mossotti's relation. A single permittivity is a mean over directions, and the single index and the reflectance follow from the mean electronic permittivity. The principal indices are listed lowest first, and the birefringence is their spread.", "Tensors have x along a and y in the plane of a and b, and a Born tensor is that of the atom at its site's listed position, with a row for each direction of the field. An element's sites are numbered in the structure's order.", "The structure's stability wasn't tested in HSE06.", "The remaining notes are on the crystal's structure and ground state.", "The gap in r²SCAN is typically 20 to 30% too narrow, by our tests."], "structure": {"cell": {"a": 2.775, "b": 9.17, "c": 9.372}, "sites": [["Mg", "4c", 0, 0.1112, 0.25], ["Al", "8f", 0, 0.3656, 0.0731], ["O", "4a", 0, 0, 0], ["O", "4c", 0, 0.4518, 0.25], ["O", "8f", 0, 0.2698, 0.6101]], "relaxed_in": "r²SCAN", "starting_structure": "a calculated one from the Open Quantum Materials Database"}, "values": {"electronic_permittivity": 3.08, "refractive_index": 1.75, "principal_refractive_indices": [1.741, 1.757, 1.765], "birefringence": 0.025, "reflectance_below_the_gap": 0.075, "electronic_polarisability_Å3_per_formula_unit": 5.82, "electronic_permittivity_tensor": [[3.12, 0, 0], [0, 3.09, 0], [0, 0, 3.03]], "born_charges_e": [{"site": "Mg", "mean": 2.17, "tensor": [[2.07, 0, 0], [0, 2.16, 0], [0, 0, 2.27]]}, {"site": "Al", "mean": 2.94, "tensor": [[3.07, 0, 0], [0, 2.95, 0.07], [0, 0.1, 2.79]]}, {"site": "O1", "mean": -2.14, "tensor": [[-2.37, 0, 0], [0, -2.25, 0.31], [0, 0.29, -1.79]]}, {"site": "O2", "mean": -1.95, "tensor": [[-1.68, 0, 0], [0, -1.83, 0], [0, 0, -2.33]]}, {"site": "O3", "mean": -1.98, "tensor": [[-2.09, 0, 0], [0, -1.99, 0.03], [0, -0.04, -1.87]]}]}, "measured": ["Measured on MgAl2O4 (Fd-3m): electronic permittivity 2.95 (square of refractive index, labelled sodium D line).", "Measured on MgAl2O4 (Fd-3m): electronic permittivity 2.77 (300 K, infrared reflectance).", "Measured on MgAl2O4 (Fd-3m): electronic permittivity 3 (from n squared).", "Measured on MgAl2O4 (Fd-3m): refractive index 1.72 (mean index).", "Measured on MgAl2O4 (spinel, Fd-3m): refractive index 1.718 (at 589 nm, red gem spinel).", "Measured on MgAl2O4 (spinel, Fd-3m): refractive index 1.717 (at 589 nm, natural gem spinel)."], "ground_state": {"method": "r²SCAN", "program": "dft", "energy_above_hull_meV_per_atom": 96, "magnetic_order": "none"}, "notes_on_the_results": {"notes": ["The remaining notes are on the crystal's structure and ground state.", "The crystal lies 96 meV per atom above another structure of this formula, a measured one (COD 9005807) in space group Fd-3m."]}, "run_times": {"this_property": ["HSE06 single point (14 atoms, 24 k-points): 9 s on 16 vCPUs (Intel Xeon).", "HSE06 DFPT permittivity and Born charges with their ground state (14 atoms, 24 k-points, 24-point k-mesh for the field's response in a reduced basis, 5×5×5 k-mesh for the exact exchange in that response): 16 min on 32 vCPUs (AMD EPYC).", "Together these used 8.8 vCPU-hours."]}}